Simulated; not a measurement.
{"material": "amorphous SiO₂/largely crystalline HfO₂ with an oxide layer of C, at 10.9×10¹⁴ cations/cm²", "family": "thinner and thicker dipole layers between amorphous silica and largely crystalline hafnia", "design": {"dopant": "C", "codopant": null, "share": 50, "cations": 12}, "added_cations_1e14_per_cm2": {"C": 10.88}, "method": "Learned potentials made this structure. NEP89 quenched the two films, and PET-MAD relaxed them, and then, with every mass set to 25 u, melted the middle of the stack at 5000 K, held it at 3200 K for 4.5 ps, cooled it to 1400 K in 9 ps and then to 100 K, and relaxed it. r²SCAN at 500 eV (PAW, Γ point, dipole correction) then relaxed it for up to 12 steps, towards 0.12 eV/Å. Atoms tagged 0 stayed where the potentials put them, and those tagged 2 moved as one body. The undoped stacks' and crystalline oxides' values were calculated beforehand in the DFT code, with the same PAW files. A threshold shift is the vacuum step of a blank, which is the same stack with a layer of HfO₂, less this stack's. In trials with C alone, at eight cations a cell, no chain of bonds joined the silica to the hafnia in 12 of 16 cells. The shift of such a cell is that of two separate faces with the oxide between them, and not of a bonded gate stack. About half of the carbon was free CO₂. The blank's layer has as many cations as this one. What HSE06 adds to the blank is taken from a blank with eight. No cell was tested for whether bonds still join the silica to the hafnia.", "check_against_measurements": "At this dose the method failed its check. With La, Al and Y, mean shifts from the blank were 0.37 V off, where predicting no shift gives 0.29, though the three came out in the measured order. From the stack with no layer, which wasn't the check's zero, they were 0.20 V off. The measured values were interpolated or scaled from other doses, and the other elements and quantities are unchecked at this one. No measured shift was compared for C.", "limits": "There is no silicon channel, gate metal or fixed charge, and the layer was put at the interface by hand. The potentials have no explicit long-range electrostatics. PET-MAD's energies favour large dipoles more than r²SCAN's do, so it probably exaggerates differences between layers. The slab's free faces can set its gap. The melt's height is fixed by an assumed volume for each oxide, which the added thickness mostly repeats.", "note": "This is one small glass. Its step scatters from glass to glass by 0.6 to 1.2 V, depending on the layer, so only the mean of many is a prediction. A state's shares are as the DFT code divides it among the atoms, and another division would give other shares.", "zero_of_the_shifts": "The blank only adds HfO₂ to HfO₂, which should shift nothing, yet its vacuum step lies 0.41 ± 0.05 V from that of the stack with no layer, for an unknown cause. So the zero of these shifts is unsure by about that much, and those from the blank were mostly more negative than the measured ones.", "r2SCAN": {"vacuum_step_hafnia_less_silica_eV": 1.331, "slab_gap_eV": 3.04, "highest_filled_state_shares": {"Si": 0.07, "O": 0.92, "Hf": 0.0, "C": 0.01}, "lowest_empty_state_shares": {"Si": 0.06, "O": 0.47, "Hf": 0.0, "C": 0.47}, "threshold_shift_V": -3.128, "largest_force_left_eV_per_angstrom": 0.541, "dopants": {"C": {"effective_coordination_number": 2.08, "oxygen_bond_angstrom": 1.172, "share_of_its_oxygens_on_Si": 0.04, "share_of_its_oxygens_on_Hf": 0.2}}, "Si_O_Si_bridges": 47, "oxygens_on_one_Si": 2, "O_O_bonds": 0}, "structure_from_the_learned_potentials": {"cell_angstrom": [10.5, 10.5, 33.0], "elements": "Si O Si O O O O Si Si Si O Si Si O O O O O Si O O O Si Si O O Si O O Si Si O Si O O O O O Si O O Si O O O O O Si Si O O O O Si Si O O O O O O Si Si O O O O Si O Si O O O Hf Hf O Hf Hf O Hf Hf O O O O O O O O O Hf Hf Hf O O O O O O O Hf Hf Hf Hf O O O O Hf O O O Hf O O Hf O O O O O Hf O O O O O Hf O O O O Hf O Hf Hf Hf Hf O O O O O Hf O C O C O O O C C O C O O C O O O C C O O C O O O O O C O C O O C O O O", "tags": "111110010000110110011101010101100001001110000101001011000001110010111011222111211211211111222111121211121212111112122212112122121112111112111221111111111111111111111111111111111111", "positions_angstrom": [[6.387, 6.898, 9.896], [9.739, 0.364, 10.268], [0.921, 3.803, 10.796], [10.096, 2.915, 10.945], [7.242, 0.292, 10.126], [4.228, 0.771, 6.295], [3.615, 0.023, 8.65], [10.171, 6.357, 10.419], [8.544, 1.323, 6.411], [1.654, 8.799, 6.916], [7.317, 7.693, 6.393], [6.32, 3.353, 6.448], [7.835, 5.608, 11.946], [5.889, 2.228, 12.605], [10.498, 6.438, 8.837], [6.396, 5.956, 11.224], [8.802, 5.517, 10.642], [3.289, 8.769, 6.746], [4.272, 9.977, 7.265], [6.729, 8.366, 10.322], [0.63, 1.043, 12.463], [8.351, 6.765, 12.918], [1.027, 1.058, 6.127], [5.8, 2.836, 9.51], [3.034, 5.487, 8.312], [4.872, 1.74, 10.274], [7.544, 6.204, 7.035], [10.027, 7.776, 11.135], [8.376, 9.32, 8.276], [4.947, 1.159, 11.811], [7.317, 2.761, 12.027], [3.107, 3.1, 7.422], [0.102, 6.146, 7.257], [7.594, 2.522, 5.863], [7.888, 10.376, 5.996], [10.311, 8.458, 13.742], [9.104, 5.886, 6.728], [1.35, 9.315, 8.457], [2.051, 1.476, 11.793], [8.438, 1.624, 12.324], [0.785, 5.375, 11.127], [2.081, 4.222, 7.957], [1.308, 1.248, 7.732], [0.946, 4.78, 6.949], [2.177, 1.953, 5.348], [7.125, 3.037, 10.416], [8.712, 1.345, 8.056], [6.962, 9.644, 11.262], [7.343, 9.203, 6.996], [6.665, 4.953, 6.455], [3.454, 1.044, 12.454], [1.139, 9.95, 5.868], [5.597, 10.183, 11.946], [4.105, 5.537, 9.459], [8.544, 0.18, 9.18], [5.803, 9.532, 7.387], [6.145, 2.661, 7.926], [0.892, 7.412, 6.607], [7.179, 6.339, 8.614], [7.697, 4.182, 12.699], [1.41, 3.666, 9.277], [9.836, 1.407, 11.532], [2.012, 0.276, 8.844], [4.918, 3.121, 5.61], [3.384, 5.662, 11.101], [10.025, 1.533, 5.766], [1.916, 0.863, 10.309], [9.302, 8.124, 12.623], [4.928, 4.215, 9.602], [3.613, 2.255, 6.121], [4.827, 6.933, 9.413], [8.157, 9.3, 12.267], [2.046, 9.629, 25.803], [9.052, 7.958, 26.933], [0.312, 5.521, 25.324], [0.035, 8.277, 17.869], [9.056, 2.643, 24.736], [9.053, 2.696, 20.972], [9.061, 4.532, 25.83], [3.793, 5.683, 21.433], [5.538, 7.928, 23.18], [7.302, 6.713, 27.061], [5.536, 9.831, 22.081], [7.313, 1.021, 24.518], [5.55, 1.566, 26.507], [2.041, 6.916, 21.412], [7.276, 6.219, 23.364], [0.414, 5.664, 16.165], [2.916, 7.733, 17.781], [3.823, 1.619, 20.862], [3.793, 0.23, 26.34], [7.294, 0.23, 26.351], [5.549, 7.966, 26.926], [0.859, 4.416, 14.262], [3.808, 3.606, 24.306], [2.106, 0.49, 18.864], [1.984, 1.839, 22.728], [3.804, 9.152, 27.643], [0.304, 8.828, 23.571], [9.052, 1.562, 26.523], [0.305, 0.26, 22.595], [1.873, 2.54, 20.745], [3.801, 0.351, 22.562], [3.812, 5.525, 25.323], [9.061, 4.422, 22.091], [2.051, 1.566, 26.505], [0.345, 6.207, 23.348], [2.041, 7.059, 25.126], [7.306, 5.501, 21.465], [3.792, 1.052, 24.489], [9.038, 1.804, 22.794], [7.308, 8.829, 23.571], [2.058, 2.636, 24.701], [5.562, 4.538, 25.82], [6.019, 5.274, 14.924], [0.291, 0.228, 26.35], [5.542, 7.058, 25.12], [3.802, 6.711, 27.064], [5.564, 6.916, 21.428], [0.298, 9.148, 27.651], [3.83, 5.209, 19.37], [7.309, 0.256, 22.599], [7.291, 9.151, 27.652], [8.911, 0.958, 18.449], [2.061, 4.536, 25.822], [0.302, 6.707, 27.07], [7.304, 3.594, 24.324], [7.317, 5.522, 25.323], [0.312, 3.591, 24.324], [7.346, 1.325, 20.814], [6.786, 3.164, 15.502], [5.551, 9.631, 25.791], [5.721, 2.576, 20.817], [5.402, 4.374, 21.696], [0.298, 5.497, 21.43], [9.056, 7.878, 23.144], [5.555, 2.642, 24.715], [2.048, 7.961, 26.932], [7.096, 9.006, 15.556], [2.221, 4.35, 21.637], [0.295, 1.022, 24.513], [9.055, 7.055, 25.125], [9.046, 9.625, 25.806], [2.065, 7.915, 23.179], [3.803, 2.443, 15.448], [3.189, 0.23, 18.529], [2.543, 7.65, 12.956], [3.971, 7.389, 17.446], [5.569, 8.098, 14.066], [2.578, 9.165, 14.709], [9.053, 6.832, 21.386], [3.566, 5.306, 12.218], [3.832, 3.946, 19.071], [2.085, 3.116, 11.71], [0.188, 7.357, 18.535], [9.057, 9.763, 22.084], [7.257, 6.281, 19.206], [6.34, 8.545, 14.81], [2.721, 3.325, 18.949], [4.263, 10.466, 18.198], [0.175, 3.789, 20.272], [2.745, 1.968, 15.516], [8.467, 10.417, 18.713], [5.025, 7.049, 17.107], [3.788, 6.296, 23.377], [0.624, 5.048, 15.206], [0.312, 6.406, 19.205], [7.433, 3.792, 20.29], [3.728, 4.966, 13.286], [1.686, 1.506, 15.585], [8.055, 5.031, 17.428], [2.503, 8.417, 13.83], [0.216, 1.331, 20.825], [6.399, 4.214, 15.211], [4.948, 3.326, 18.978], [2.069, 9.827, 22.063], [7.642, 5.638, 18.307], [5.62, 1.836, 22.765], [3.797, 8.889, 23.582], [8.03, 9.381, 18.984]]}, "structure_after_r2SCAN": {"cell_angstrom": [10.5, 10.5, 33.0], "elements": "Si O Si O O O O Si Si Si O Si Si O O O O O Si O O O Si Si O O Si O O Si Si O Si O O O O O Si O O Si O O O O O Si Si O O O O Si Si O O O O O O Si Si O O O O Si O Si O O O Hf Hf O Hf Hf O Hf Hf O O O O O O O O O Hf Hf Hf O O O O O O O Hf Hf Hf Hf O O O O Hf O O O Hf O O Hf O O O O O Hf O O O O O Hf O O O O Hf O Hf Hf Hf Hf O O O O O Hf O C O C O O O C C O C O O C O O O C C O O C O O O O O C O C O O C O O O", "tags": "111110010000110110011101010101100001001110000101001011000001110010111011222111211211211111222111121211121212111112122212112122121112111112111221111111111111111111111111111111111111", "positions_angstrom": [[6.382, 6.907, 9.891], [9.728, 0.374, 10.275], [0.918, 3.82, 10.798], [10.095, 2.926, 10.93], [7.229, 0.303, 10.104], [4.228, 0.771, 6.295], [3.615, 0.023, 8.65], [10.143, 6.358, 10.415], [8.544, 1.323, 6.411], [1.654, 8.799, 6.916], [7.317, 7.693, 6.393], [6.32, 3.353, 6.448], [7.819, 5.619, 11.95], [5.877, 2.222, 12.611], [10.498, 6.438, 8.837], [6.386, 5.974, 11.219], [8.788, 5.495, 10.647], [3.289, 8.769, 6.746], [4.272, 9.977, 7.265], [6.72, 8.381, 10.289], [0.62, 1.069, 12.459], [8.34, 6.796, 12.89], [1.027, 1.058, 6.127], [5.79, 2.85, 9.513], [3.034, 5.487, 8.312], [4.862, 1.754, 10.272], [7.544, 6.204, 7.035], [9.966, 7.79, 11.086], [8.376, 9.32, 8.276], [4.931, 1.164, 11.81], [7.295, 2.785, 12.04], [3.107, 3.1, 7.422], [0.102, 6.146, 7.257], [7.594, 2.522, 5.863], [7.888, 10.376, 5.996], [10.31, 8.528, 13.673], [9.104, 5.886, 6.728], [1.35, 9.315, 8.457], [2.041, 1.495, 11.79], [8.428, 1.658, 12.318], [0.762, 5.387, 11.129], [2.081, 4.222, 7.957], [1.308, 1.248, 7.732], [0.946, 4.78, 6.949], [2.177, 1.953, 5.348], [7.108, 3.057, 10.426], [8.712, 1.345, 8.056], [6.936, 9.653, 11.24], [7.343, 9.203, 6.996], [6.665, 4.953, 6.455], [3.44, 1.049, 12.438], [1.139, 9.95, 5.868], [5.571, 10.184, 11.918], [4.097, 5.552, 9.464], [8.544, 0.18, 9.18], [5.803, 9.532, 7.387], [6.145, 2.661, 7.926], [0.892, 7.412, 6.607], [7.179, 6.339, 8.614], [7.652, 4.205, 12.722], [1.413, 3.676, 9.28], [9.823, 1.428, 11.531], [2.012, 0.276, 8.844], [4.918, 3.121, 5.61], [3.33, 5.716, 11.069], [10.025, 1.533, 5.766], [1.907, 0.89, 10.298], [9.29, 8.162, 12.593], [4.921, 4.231, 9.604], [3.613, 2.255, 6.121], [4.827, 6.943, 9.396], [8.126, 9.319, 12.243], [1.766, 10.353, 25.623], [8.772, 8.681, 26.753], [0.033, 6.245, 25.145], [-0.115, 9.318, 18.299], [8.776, 3.368, 24.557], [8.778, 3.433, 20.769], [8.782, 5.255, 25.65], [3.519, 6.431, 21.255], [5.262, 8.661, 23.005], [7.023, 7.436, 26.881], [5.256, 10.556, 21.904], [7.035, 1.756, 24.336], [5.27, 2.289, 26.327], [1.76, 7.656, 21.235], [6.992, 6.952, 23.18], [-0.218, 6.948, 16.19], [2.785, 8.583, 18.004], [3.538, 2.329, 20.662], [3.513, 0.954, 26.16], [7.014, 0.953, 26.172], [5.27, 8.69, 26.746], [0.478, 5.652, 14.384], [3.529, 4.338, 24.129], [1.893, 1.199, 18.465], [1.711, 2.568, 22.554], [3.525, 9.876, 27.463], [0.018, 9.566, 23.398], [8.773, 2.285, 26.343], [0.014, 0.991, 22.416], [1.607, 3.28, 20.598], [3.52, 1.071, 22.39], [3.533, 6.248, 25.143], [8.778, 5.156, 21.896], [1.772, 2.289, 26.325], [0.062, 6.946, 23.172], [1.761, 7.782, 24.946], [7.031, 6.241, 21.288], [3.515, 1.784, 24.309], [8.764, 2.533, 22.595], [7.026, 9.567, 23.4], [1.778, 3.366, 24.537], [5.283, 5.262, 25.64], [5.35, 4.404, 15.424], [0.012, 0.951, 26.17], [5.263, 7.782, 24.941], [3.522, 7.434, 26.884], [5.294, 7.651, 21.236], [0.018, 9.871, 27.472], [3.553, 5.929, 19.177], [7.03, 0.988, 22.42], [7.012, 9.874, 27.472], [8.68, 2.604, 18.38], [1.782, 5.259, 25.642], [0.023, 7.43, 26.89], [7.024, 4.326, 24.139], [7.038, 6.246, 25.143], [0.034, 4.325, 24.137], [7.056, 2.051, 20.618], [6.364, 2.456, 16.205], [5.272, 10.354, 25.611], [5.428, 3.303, 20.64], [5.091, 5.1, 21.499], [0.024, 6.214, 21.277], [8.771, 8.611, 22.971], [5.279, 3.37, 24.545], [1.769, 8.685, 26.752], [7.21, 8.196, 15.484], [1.96, 5.088, 21.466], [0.012, 1.756, 24.334], [8.775, 7.778, 24.945], [8.766, 10.349, 25.626], [1.779, 8.655, 23.008], [2.382, 3.452, 15.685], [3.005, 1.05, 18.155], [2.465, 7.99, 12.622], [3.712, 8.132, 17.473], [5.568, 7.65, 13.936], [2.441, 9.193, 14.61], [8.764, 7.573, 21.198], [3.496, 5.543, 12.238], [3.549, 4.669, 18.875], [2.077, 3.138, 11.718], [-0.028, 8.251, 18.705], [8.772, 10.49, 21.905], [7.002, 7.017, 18.96], [6.39, 7.919, 14.718], [2.434, 4.049, 18.769], [4.101, 11.387, 17.817], [-0.085, 4.523, 20.11], [1.289, 3.105, 15.903], [8.235, 12.026, 18.264], [4.636, 7.696, 16.923], [3.515, 7.033, 23.187], [0.117, 6.344, 15.256], [0.048, 7.147, 19.09], [7.134, 4.539, 20.116], [3.611, 5.348, 13.344], [0.196, 2.754, 16.099], [7.44, 5.582, 17.182], [2.382, 8.592, 13.622], [-0.037, 2.051, 20.63], [5.851, 3.432, 15.826], [4.665, 4.044, 18.765], [1.785, 10.554, 21.895], [7.212, 6.271, 18.077], [5.339, 2.566, 22.575], [3.518, 9.628, 23.411], [7.811, 10.966, 18.118]]}, "run_times": ["melt and quench of 2 cells with the learned potential PET-MAD, 64 runs (180 atoms): 2,877 to 6,051 s each on 4 vCPUs (AMD EPYC, Intel Xeon).", "r²SCAN relaxation, 117 runs (180 atoms): 285 to 1,718 s each on 16 vCPUs (AMD EPYC, Intel Xeon).", "HSE06 single point, 3 runs (180 atoms): 545 to 676 s each on 16 vCPUs (AMD EPYC).", "r²SCAN relaxation, 4 runs (180 atoms): 902 to 1,943 s each on 16 vCPUs (AMD EPYC, Intel Xeon)."]}